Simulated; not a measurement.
{"step": "Al(C2H5)3F* + IrF5* → Al(C2H5)2F* + Ir(C2H5)F5*", "face": "IrAl(110)", "about": "Part of a network of reactions for the thermal atomic layer deposition of IrAl on itself. The slab was cut from the crystal at rev-vdW-DF2's lattice (a = 3.006 Å), and is 6.5 Å thick, with its lowest 50% of atoms held and Al and Ir outermost. In rev-vdW-DF2 it had the lowest surface energy, by only 1 to 3%, of 8 endings of 5 low-index faces that aren't polar, each in its smallest cell, at chemical potentials midway between those of the film's equilibria with its two neighbouring solids. In rev-vdW-DF2's tests of this slab with Cl, CO and an adatom, a finer k-mesh than the energies' moved an energy of adsorption by up to 0.04 eV (2.2%), a wider cell (where the site was the same) by 0.02 eV (1.0%), and more held layers by 0.08 eV (4.1%), where the percentages are of those energies' mean size.", "method": "Plane-wave PAW DFT in our DFT code. rev-vdW-DF2 made the structures and vibrations, from starts that learned potentials proposed, and r²SCAN+rVV10, optB88-vdW and RPBE are single points on those structures. optB88-vdW is close kin to rev-vdW-DF2, so their agreement shows little, and RPBE has no dispersion, so it binds large fragments too weakly. A star marks what is adsorbed. Each fragment is alone in its cell on a clean face, where a film that grows is crowded and rough. Energies are electronic, with no zero-point energy unless they say so. The slab is Al56Ir56, with its lowest 56 atoms held, in a cell of 1.79 nm² by 25 Å, with a dipole correction. Its k-mesh is 2×2 shifted for structures and 2×2 shifted for energies, which are extrapolated from a Gaussian smearing of 0.2 eV. Each energy had a search for lower electronic states. rev-vdW-DF2's also tested for a magnet, and the other methods have spin only where it found one. Wavenumbers are with the slab held still, so by the reduced mass the stretch of a bond to one of its atoms is too low, by up to about half where that atom is much the lighter. Reactants and products are each at their lowest found, and apart, from runs that aren't among those timed here. Atoms count as bonded within 1.22 times the sum of their covalent radii plus 0.1 Å, and hollows of different stacking aren't told apart.", "search": "The learned potential PET-MAD began 36 scans and 80 guesses with the bonds half made, and refined the lowest. Another learned potential climbed from 32 copies of the lowest tops. DFT tried 3 of the lowest paths, and a lower one may exist. Moves between sites and conformers are taken to be faster than the step. One calculator jumped between all these structures, which is the likely cause of any warning on its trajectory's energy.", "known_errors": ["Against 15 barriers of small molecules on Ru, Rh, Ir and NiAl, derived from measurements (three are those of functionals that match molecular beams, one of them RPBE), the mean absolute error was 0.41 eV (46% of the mean size) in rev-vdW-DF2, 0.50 (55%) in r²SCAN+rVV10, 0.35 (39%) in optB88-vdW and 0.16 (18%) in RPBE. On average rev-vdW-DF2 put the 7 from the gas 0.56 eV (77%) too low, the 5 splittings on the surface 0.29 eV (31%) too low and the 3 recombinations 0.28 eV (22%) too high. In rev-vdW-DF2, 29 differences between them of over 0.2 eV (0.87 on average) were 58% off, and 86% had the right sign. So rev-vdW-DF2 missed our pass mark (0.2 eV and 25%, with differences under 50% off and 85% right in sign). RPBE met it. Trends between faces are barely tested. No measured case had a halogen, a precursor or a large ligand, or was on Mo or a silicide.", "In all 26 whole reactions that were checked against tabulated enthalpies (of metal halides, carbonyls and RuO₄), all four methods put the way from the gaseous precursor to the film too far uphill, by a mean 1.6 to 1.9 eV a molecule (47% to 57% of the mean size). Their spread doesn't show this error, and how it's shared among the steps is unknown.", "A random 162 steps were searched again on PET-MAD alone, about three times as hard and from another seed. In rev-vdW-DF2 its top was over 0.1 eV lower (about 14% of a typical barrier) in 24, and that much higher in 11. Only 10 of the lower ones were converged saddles that lead to the products, and those were at most 0.5 eV lower.", "As a test of the program alone, VASP made r²SCAN+rVV10 single points on the same structures for 1099 steps of smaller fragments without spin. Its barriers differed from our DFT code's by a mean 0.004 eV (0.6% of their mean size), and by at most 0.03."], "outcome": "On the lowest proposed path DFT couldn't converge this step's saddle, so the barrier is only an estimate, which may be too high or too low. The top is no stationary point: DFT relaxed it with its reacting coordinates held where PET-MAD's path was highest, and with springs on any other bond within the adsorbate that was about to part. Its distances from the slab were held too, as a first relaxation slid away from that point or was otherwise unsound. ", "reaction_energy_eV": {"rev-vdW-DF2": 0.37, "r²SCAN+rVV10": 0.28, "optB88-vdW": 0.34, "RPBE": -0.34, "range": "0.71 eV, 214% of their mean size (0.09 eV without RPBE)", "signs": "differ, but only by RPBE's"}, "in_rev-vdW-DF2": {"apart": {"Al(C2H5)3F*": "Al to 2 Al and 2 Ir; C to 1 Al and 1 Ir; H to 1 Al; C to 1 Ir; F to 1 Al", "IrF5*": "Ir to 1 Ir; F to 1 Al (×4)", "Al(C2H5)2F*": "Al to 2 Al and 2 Ir; C to 1 Ir; F to 1 Al", "Ir(C2H5)F5*": "F to 1 Al (×2); F to 1 Ir"}, "at_the_top": {"bonds_to_the_slab_Å": {"Al1–Ir(s)": [2.49, 2.57], "Al1–Al(s)": [2.73, 3.09], "C2–Ir(s)": [2.22], "C16–Al(s)": [2.08], "F23–Al(s)": [1.91], "Ir24–Ir(s)": [2.47], "Ir24–Al(s)": [2.99, 3.12], "F25–Ir(s)": [2.25], "F26–Al(s)": [1.85], "F27–Al(s)": [1.81], "F29–Al(s)": [1.84]}, "own_bonds_Å": {"Al1–C2": 2.42, "Al1–H3": 1.98, "C2–C5": 1.53, "Al1–C9": 1.97, "C9–C12": 1.54, "C16–C19": 1.53, "Al1–F23": 1.83, "Ir24–F25": 2.12, "Ir24–F26": 2.09, "Ir24–F27": 2.23, "Ir24–F28": 1.99, "Ir24–F29": 2.03}, "bader_charge_e": -2.35, "bader_charges_e": {"C2": -0.24, "C5": 0.02, "C9": -0.66, "C12": 0.02, "C16": -0.55, "C19": 0.01, "F23": -0.94, "Ir24": 1.34, "F25": -0.62, "F26": -0.76, "F27": -0.8, "F28": -0.6, "F29": -0.72}, "work_function_eV": {"clean": 5.18, "with_it": 5.52}, "d_band_centre_of_the_bonded_atoms_when_clean_eV": -1.7, "largest_move_of_a_slab_atom_Å": 0.53, "wavenumbers_cm-1": "171i 92i 50 56 66 72 79 90 94 100 109 121 126 141 152 161 179 197 203 216 217 232 252 261 273 280 283 288 297 321 325 344 347 364 381 388 397 424 425 492 493 511 613 624 647 878 891 932 938 939 963 969 973 1006 1147 1166 1202 1207 1213 1322 1335 1346 1357 1363 1373 1382 1408 1413 1424 1429 1435 1455 2578 2755 2839 2852 2908 2909 2921 2923 2940 2969 2976 2980 2985 2990 3031"}}, "notes": ["Whatever has over nine atoms other than H is in a wider cell than the rest. Each energy is taken against its own cell's clean slab.", "Past the top further bonds part, to give Al(C2H5)2F* + Ir(C2H5)F3* + 2 F*, so the path doesn't end at the equation's products, and any backward rate follows only from detailed balance."], "notes_on_the_results": {"doubts": ["The minimum just before the top, with the reactants side by side, lies 0.29 eV below them apart, so the barrier from there is that much higher."]}, "run_times": ["a search for a fragment's poses with the learned potential PET-MAD (135 atoms): 1,388 s on 16 vCPUs (AMD EPYC).", "a search for a step's saddles with the learned potential PET-MAD (141 atoms): 10,080 s on 16 vCPUs (Intel Xeon).", "rev-vdW-DF2 search for a saddle and its ends in our DFT code, with the learned potential PET-MAD choosing the steps (141 atoms): 14,411 s on 16 vCPUs (AMD EPYC).", "rev-vdW-DF2 relaxation of a slab in our DFT code (112 atoms): 81 s on 16 vCPUs (AMD EPYC).", "rev-vdW-DF2 single point on a slab in our DFT code, with a search for lower electronic states, 3 runs (112 to 141 atoms): 57 to 654 s each on 16 vCPUs (AMD EPYC, Intel Xeon).", "r²SCAN+rVV10 single point on a slab in our DFT code, with a search for lower electronic states, 2 runs (112 to 141 atoms): 208 to 245 s each on 16 vCPUs (AMD EPYC).", "optB88-vdW single point on a slab in our DFT code, with a search for lower electronic states, 2 runs (112 to 141 atoms): 65 to 75 s each on 16 vCPUs (AMD EPYC).", "RPBE single point on a slab in our DFT code, with a search for lower electronic states, 2 runs (112 to 141 atoms): 38 to 50 s each on 16 vCPUs (AMD EPYC).", "searches for saddles and their ends with a learned potential, and not DFT (141 atoms): 28 s on one shared H100.", "rev-vdW-DF2 relaxation of a held top in our DFT code, with the learned potential PET-MAD choosing the steps (141 atoms): 967 s on 16 vCPUs (Intel Xeon).", "rev-vdW-DF2 force constants of an adsorbate by finite differences in our DFT code, 5 runs (141 atoms): 652 to 3,242 s each on 16 vCPUs (AMD EPYC, Intel Xeon)."]}